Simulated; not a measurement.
{"material": "amorphous SiO₂/largely crystalline HfO₂ with an oxide layer of 75% Mo and 25% Te", "family": "dipole layers between amorphous silica and largely crystalline hafnia", "design": {"dopant": "Te", "codopant": "Mo", "share": 75}, "added_cations_1e14_per_cm2": {"Mo": 5.44, "Te": 1.81}, "method": "Learned potentials made this structure. NEP89 quenched the two films, and PET-MAD relaxed them, and then, with every mass set to 25 u, melted the middle of the stack at 5000 K, held it at 3200 K for 4.5 ps, cooled it to 1400 K in 9 ps and then to 100 K, and relaxed it. r²SCAN at 500 eV (PAW, Γ point, dipole correction) then relaxed it for up to 12 steps, towards 0.12 eV/Å. Atoms tagged 0 stayed where the potentials put them, and those tagged 2 moved as one body. The undoped stacks' and crystalline oxides' values were calculated beforehand in the DFT code, with the same PAW files. A threshold shift is the vacuum step of a blank, which is the same stack with a layer of HfO₂, less this stack's.", "check_against_measurements": "This method missed its check: for six elements, differences between mean shifts were 0.32 V off, where 0.25 was allowed and predicting no change gives 0.44. That supports a large change's direction, and not its size. The other quantities are unchecked. No measured shift was compared for Mo. No measured shift was compared for Te.", "limits": "There is no silicon channel, gate metal or fixed charge, and the layer was put at the interface by hand. The potentials have no explicit long-range electrostatics. PET-MAD's energies favour large dipoles more than r²SCAN's do, so it probably exaggerates differences between layers. The slab's free faces can set its gap. The melt's height is fixed by an assumed volume for each oxide, which the added thickness mostly repeats.", "note": "This is one small glass. Its step scatters from glass to glass by 0.6 to 1.2 V, depending on the layer, so only the mean of many is a prediction. A state's shares are as the DFT code divides it among the atoms, and another division would give other shares.", "zero_of_the_shifts": "The blank only adds HfO₂ to HfO₂, which should shift nothing, yet its vacuum step lies 0.26 ± 0.05 V from that of the stack with no layer, for an unknown cause. So the zero of these shifts is unsure by about that much, and those from the blank were mostly more negative than the measured ones.", "threshold_shift_of_all_cells_V": {"mean": -0.479, "standard_error": 0.072, "cells": 123, "mean_from_the_stack_with_no_layer": -0.195}, "r2SCAN": {"vacuum_step_hafnia_less_silica_eV": -0.94, "slab_gap_eV": 2.588, "highest_filled_state_shares": {"Si": 0.0, "O": 0.95, "Hf": 0.05, "Te": 0.0, "Mo": 0.0}, "lowest_empty_state_shares": {"Si": 0.0, "O": 0.37, "Hf": 0.02, "Te": 0.01, "Mo": 0.6}, "threshold_shift_V": -0.977, "largest_force_left_eV_per_angstrom": 0.103, "dopants": {"Mo": {"effective_coordination_number": 3.97, "oxygen_bond_angstrom": 1.791, "share_of_its_oxygens_on_Si": 0.04, "share_of_its_oxygens_on_Hf": 0.5}, "Te": {"effective_coordination_number": 3.2, "oxygen_bond_angstrom": 1.922, "share_of_its_oxygens_on_Si": 0.14, "share_of_its_oxygens_on_Hf": 0.43}}, "Si_O_Si_bridges": 46, "oxygens_on_one_Si": 3, "O_O_bonds": 0}, "structure_from_the_learned_potentials": {"cell_angstrom": [10.5, 10.5, 31.0], "elements": "Si Si O O Si O Si O O O O O Si O O O Si O O O O Si O O Si O O O O O Si O O O O O O Si O O Si O O O Si O O O O O O Si O Si O O O Si O Si Si O Si Si Si Si Si O Si O Si O O O O Hf O Hf O O Hf O O Hf Hf Hf O Hf Hf O Hf O O O O O O O O Hf Hf O O O Hf Hf O Hf O O O O O Hf O O Hf Hf O O O Hf O O O O O Hf O O O Hf Hf O O O O Hf Hf Hf O O O O O O O O O O O O O Te O Mo Mo O Mo Te O O O O Mo O Mo O O Mo O O O O", "tags": "111011001010100101001111001110011000111011100111001000000111101000000110222122221111121121111222212122212212221121122211112111211122212211212121111111111111111111111111111111", "positions_angstrom": [[9.609, 7.404, 11.767], [0.514, 4.618, 11.589], [9.427, 7.668, 10.179], [8.092, 8.083, 7.936], [0.206, 2.854, 9.233], [6.479, 6.206, 15.459], [3.524, 4.917, 7.961], [3.116, 3.634, 7.017], [1.772, 9.627, 10.591], [4.098, 6.416, 5.469], [4.813, 9.062, 19.975], [0.769, 2.7, 6.04], [1.201, 9.697, 12.118], [2.774, 8.664, 6.439], [2.64, 6.227, 7.602], [7.555, 1.278, 9.94], [5.498, 5.743, 6.102], [0.332, 4.278, 9.999], [1.29, 6.825, 5.514], [4.812, 10.078, 6.033], [3.912, 8.261, 10.266], [3.455, 4.603, 11.119], [10.152, 5.908, 11.974], [3.908, 0.429, 10.973], [6.309, 0.128, 6.228], [5.06, 5.32, 7.608], [5.596, 8.034, 12.212], [6.052, 6.828, 9.887], [3.344, 4.631, 9.504], [6.863, 2.955, 7.671], [2.055, 2.389, 6.996], [5.119, 1.996, 9.358], [2.358, 9.43, 13.259], [10.346, 6.828, 7.855], [1.585, 2.335, 8.555], [8.13, 5.674, 8.949], [0.591, 0.653, 12.458], [7.364, 0.996, 11.549], [5.951, 1.659, 11.948], [6.619, 6.899, 6.046], [10.141, 1.839, 11.923], [10.258, 1.757, 10.304], [8.185, 7.524, 12.498], [3.594, 10.123, 8.469], [2.75, 7.057, 6.208], [4.477, 5.819, 19.65], [6.362, 4.092, 10.337], [7.354, 9.944, 12.042], [6.418, 1.572, 5.468], [9.166, 7.465, 5.614], [8.605, 1.648, 12.343], [3.431, 10.082, 6.862], [10.021, 4.987, 6.103], [7.791, 7.989, 6.328], [2.642, 0.963, 6.498], [6.151, 4.342, 5.494], [6.517, 0.387, 7.813], [4.927, 7.253, 11.001], [0.112, 8.53, 12.324], [3.306, 9.753, 10.036], [4.71, 1.853, 10.925], [9.66, 3.036, 8.024], [6.728, 5.396, 9.654], [9.029, 7.041, 8.775], [10.364, 6.546, 6.244], [6.956, 3.012, 6.038], [6.589, 1.735, 8.698], [8.534, 3.008, 5.641], [9.867, 3.431, 6.449], [0.109, 3.297, 12.436], [6.99, 8.57, 12.824], [7.341, 9.453, 5.775], [6.046, 7.39, 25.525], [8.438, 9.139, 23.518], [3.239, 0.389, 25.473], [5.776, 3.971, 20.112], [5.717, 2.14, 23.714], [9.855, 0.386, 24.004], [6.046, 0.39, 25.526], [3.189, 9.141, 23.516], [9.15, 7.53, 18.515], [0.554, 8.379, 17.747], [4.196, 3.948, 21.69], [3.105, 2.031, 21.337], [8.541, 2.809, 18.191], [7.19, 9.139, 25.103], [1.575, 4.932, 20.719], [8.377, 2.125, 21.365], [4.604, 7.39, 23.999], [1.574, 6.029, 18.131], [3.264, 9.197, 21.322], [9.76, 0.457, 21.876], [6.889, 1.44, 18.447], [5.717, 5.639, 23.713], [3.188, 2.141, 23.516], [0.797, 0.386, 25.529], [3.188, 5.643, 23.517], [4.321, 2.006, 19.723], [8.487, 3.891, 25.478], [8.626, 5.632, 21.208], [1.942, 5.637, 25.104], [6.046, 3.891, 25.527], [0.467, 9.138, 23.716], [2.569, 3.638, 18.263], [7.191, 5.639, 25.104], [1.942, 2.137, 25.104], [8.968, 1.145, 16.994], [7.191, 2.139, 25.104], [0.796, 3.888, 25.532], [3.237, 3.889, 25.472], [7.322, 0.051, 21.117], [4.273, 7.456, 21.962], [8.438, 2.141, 23.519], [5.967, 7.312, 19.243], [6.712, 8.539, 14.416], [3.238, 7.39, 25.475], [9.854, 7.387, 24.004], [4.605, 3.891, 24.0], [4.481, 0.386, 21.795], [9.394, 3.869, 21.892], [7.75, 7.829, 20.172], [3.325, 5.84, 21.288], [0.466, 5.638, 23.717], [4.04, 1.358, 16.927], [3.934, 3.835, 15.828], [9.556, 7.324, 21.96], [0.466, 2.138, 23.719], [5.726, 0.461, 20.033], [7.354, 6.658, 18.009], [1.962, 0.284, 21.645], [0.798, 7.387, 25.529], [1.943, 9.136, 25.103], [9.854, 3.887, 24.005], [2.282, 7.51, 20.338], [8.487, 7.39, 25.478], [8.487, 0.388, 25.476], [6.636, 5.69, 20.837], [8.726, 9.133, 21.384], [4.606, 0.391, 24.001], [0.585, 0.537, 20.122], [5.716, 9.14, 23.713], [6.403, 2.332, 21.121], [8.438, 5.642, 23.519], [7.882, 3.799, 19.805], [1.968, 9.531, 16.196], [6.512, 0.267, 15.862], [4.418, 9.433, 15.098], [3.83, 3.078, 11.505], [0.106, 0.325, 15.173], [1.483, 2.373, 20.272], [9.479, 6.522, 16.661], [4.348, 5.866, 11.572], [10.345, 3.747, 18.155], [2.329, 8.135, 18.448], [9.387, 1.66, 19.686], [4.079, 3.046, 17.308], [1.173, 4.574, 18.992], [8.875, 9.221, 17.007], [7.416, 0.051, 17.248], [2.91, 10.445, 14.812], [5.037, 7.658, 17.219], [8.802, 5.251, 14.372], [9.815, 5.962, 19.573], [2.058, 4.938, 11.838], [5.26, 7.668, 15.44], [7.994, 3.957, 16.636], [0.08, 10.187, 16.745], [9.892, 9.283, 19.772], [6.607, 9.438, 18.422], [8.167, 5.586, 15.885], [2.263, 9.805, 19.431], [0.771, 0.763, 17.93], [3.985, 6.823, 14.767], [5.577, 3.756, 18.094]]}, "structure_after_r2SCAN": {"cell_angstrom": [10.5, 10.5, 31.0], "elements": "Si Si O O Si O Si O O O O O Si O O O Si O O O O Si O O Si O O O O O Si O O O O O O Si O O Si O O O Si O O O O O O Si O Si O O O Si O Si Si O Si Si Si Si Si O Si O Si O O O O Hf O Hf O O Hf O O Hf Hf Hf O Hf Hf O Hf O O O O O O O O Hf Hf O O O Hf Hf O Hf O O O O O Hf O O Hf Hf O O O Hf O O O O O Hf O O O Hf Hf O O O O Hf Hf Hf O O O O O O O O O O O O O Te O Mo Mo O Mo Te O O O O Mo O Mo O O Mo O O O O", "tags": "111011001010100101001111001110011000111011100111001000000111101000000110222122221111121121111222212122212212221121122211112111211122212211212121111111111111111111111111111111", "positions_angstrom": [[9.662, 7.417, 11.756], [0.529, 4.62, 11.573], [9.446, 7.681, 10.171], [8.092, 8.083, 7.936], [0.208, 2.855, 9.227], [6.542, 6.485, 15.39], [3.524, 4.917, 7.961], [3.116, 3.634, 7.017], [1.81, 9.627, 10.586], [4.098, 6.416, 5.469], [5.068, 9.58, 19.818], [0.769, 2.7, 6.04], [1.253, 9.703, 12.115], [2.774, 8.664, 6.439], [2.64, 6.227, 7.602], [7.577, 1.334, 9.926], [5.498, 5.743, 6.102], [0.358, 4.275, 9.986], [1.29, 6.825, 5.514], [4.812, 10.078, 6.033], [4.018, 8.344, 10.32], [3.466, 4.654, 11.125], [10.134, 5.894, 11.926], [3.888, 0.501, 10.974], [6.309, 0.128, 6.228], [5.06, 5.32, 7.608], [5.669, 8.029, 12.308], [6.108, 6.855, 9.96], [3.356, 4.656, 9.511], [6.863, 2.955, 7.671], [2.055, 2.389, 6.996], [5.127, 2.022, 9.358], [2.43, 9.556, 13.26], [10.346, 6.828, 7.855], [1.585, 2.335, 8.555], [8.13, 5.674, 8.949], [0.562, 0.625, 12.423], [7.38, 1.043, 11.524], [5.961, 1.679, 11.942], [6.619, 6.899, 6.046], [10.143, 1.841, 11.913], [10.253, 1.762, 10.297], [8.257, 7.615, 12.501], [3.594, 10.123, 8.469], [2.75, 7.057, 6.208], [4.675, 6.264, 19.534], [6.38, 4.113, 10.386], [7.376, 9.972, 11.911], [6.418, 1.572, 5.468], [9.166, 7.465, 5.614], [8.606, 1.685, 12.347], [3.431, 10.082, 6.862], [10.021, 4.987, 6.103], [7.791, 7.989, 6.328], [2.642, 0.963, 6.498], [6.151, 4.342, 5.494], [6.517, 0.387, 7.813], [4.982, 7.299, 11.067], [0.234, 8.475, 12.326], [3.34, 9.791, 10.044], [4.722, 1.905, 10.925], [9.66, 3.036, 8.024], [6.761, 5.417, 9.717], [9.029, 7.041, 8.775], [10.364, 6.546, 6.244], [6.956, 3.012, 6.038], [6.589, 1.735, 8.698], [8.534, 3.008, 5.641], [9.867, 3.431, 6.449], [0.146, 3.291, 12.42], [7.07, 8.664, 12.813], [7.341, 9.453, 5.775], [6.229, 7.898, 25.382], [8.621, 9.647, 23.374], [3.421, 0.897, 25.329], [5.969, 4.465, 19.95], [5.9, 2.648, 23.571], [10.038, 0.894, 23.86], [6.228, 0.898, 25.382], [3.372, 9.648, 23.372], [9.327, 8.011, 18.347], [0.73, 8.844, 17.658], [4.392, 4.45, 21.568], [3.306, 2.549, 21.203], [8.778, 3.241, 18.071], [7.372, 9.647, 24.959], [1.803, 5.412, 20.52], [8.564, 2.622, 21.23], [4.787, 7.897, 23.855], [1.798, 6.484, 17.949], [3.494, 9.699, 21.169], [9.951, 0.955, 21.745], [7.094, 1.866, 18.279], [5.9, 6.147, 23.57], [3.371, 2.648, 23.373], [0.979, 0.894, 25.385], [3.371, 6.15, 23.373], [4.527, 2.555, 19.585], [8.669, 4.398, 25.334], [8.848, 6.122, 21.057], [2.124, 6.144, 24.96], [6.228, 4.398, 25.384], [0.649, 9.646, 23.572], [2.777, 4.063, 18.027], [7.374, 6.146, 24.96], [2.124, 2.645, 24.96], [9.19, 1.586, 16.869], [7.373, 2.646, 24.96], [0.979, 4.395, 25.388], [3.419, 4.397, 25.328], [7.532, 0.569, 20.906], [4.476, 7.962, 21.809], [8.621, 2.648, 23.376], [6.156, 7.78, 19.094], [6.859, 8.803, 14.401], [3.421, 7.898, 25.331], [10.036, 7.895, 23.86], [4.788, 4.398, 23.856], [4.683, 0.899, 21.636], [9.598, 4.365, 21.745], [7.932, 8.393, 19.957], [3.515, 6.337, 21.151], [0.649, 6.145, 23.573], [4.313, 1.689, 16.911], [4.201, 4.047, 15.607], [9.724, 7.827, 21.808], [0.648, 2.646, 23.575], [5.915, 1.002, 19.881], [7.521, 7.109, 17.837], [2.176, 0.782, 21.514], [0.98, 7.895, 25.385], [2.125, 9.644, 24.959], [10.036, 4.395, 23.861], [2.493, 8.005, 20.188], [8.67, 7.898, 25.335], [8.67, 0.896, 25.333], [6.869, 6.206, 20.644], [8.915, 9.636, 21.226], [4.788, 0.899, 23.857], [0.798, 1.022, 20.007], [5.899, 9.648, 23.569], [6.584, 2.828, 20.995], [8.621, 6.149, 23.375], [8.062, 4.241, 19.66], [2.148, 9.932, 16.104], [6.781, 0.814, 15.578], [4.593, 9.749, 14.991], [3.86, 3.135, 11.517], [0.382, 0.82, 15.062], [1.707, 2.865, 20.114], [9.651, 6.97, 16.539], [4.345, 5.922, 11.593], [10.55, 4.231, 18.006], [2.516, 8.632, 18.305], [9.618, 2.155, 19.574], [4.32, 3.401, 17.155], [1.431, 5.017, 18.794], [9.08, 9.691, 16.822], [7.579, 0.512, 17.015], [3.073, 10.717, 14.654], [5.089, 7.947, 17.15], [8.912, 5.674, 14.315], [9.99, 6.471, 19.424], [2.063, 4.97, 11.841], [5.343, 7.937, 15.379], [8.173, 4.391, 16.55], [0.268, 10.668, 16.626], [10.116, 9.79, 19.66], [6.73, 9.795, 18.002], [8.299, 6.024, 15.831], [2.486, 10.294, 19.295], [0.993, 1.209, 17.818], [4.035, 7.134, 14.72], [5.766, 4.217, 17.938]]}, "run_times": ["melt and quench of 2 cells with the learned potential PET-MAD, 64 runs (174 atoms): 2,649 to 7,517 s each on 4 vCPUs (AMD EPYC, Intel Xeon).", "r²SCAN relaxation, 128 runs (174 atoms): 119 to 996 s each on 16 vCPUs (AMD EPYC, Intel Xeon).", "HSE06 single point, 4 runs (174 atoms): 611 to 1,104 s each on 16 vCPUs (AMD EPYC, Intel Xeon)."]}